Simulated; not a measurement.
{"formula": "Hf6FeP2", "space_group": "P-62m", "property": "orbital make-up of the electronic states", "method": {"name": "r²SCAN, with Löwdin's projections of the states", "program": "our DFT code", "known_error": "In our tests on 61 crystals, our DFT code and VASP agreed within 0.05 eV on a centre and 1 point on a share nine times in ten, but another choice of orbitals often changes a share by 10 to 60% of itself, and typically moves a centre by 0.1 eV, or by 0.3 for an early metal's d and 0.7 for a metal's p."}, "notes": ["Our DFT code projects the states on free atoms' orbitals, made orthogonal by Löwdin's method, and our own script averages over energy, so counts and shares are approximate.", "A shell's centre is the mean energy of the middle 80% of its filled states, over all its element's atoms, and its marks are the means around their 10% and 90% points. Its count includes its share of the bonds, so a formally empty shell has one too.", "Energies are from the Fermi level, and states are counted down to −12 eV, or −17 for Hf 5d and P 3p. A shell may have gaps between its marks, so its centre is a mean and needn't be a level. Weight in a distant band can pull a mark far out, and the centre too.", "Densities of states are of both spins, and are converged to about 5%, except beside narrow peaks and in dips. Those at the Fermi level are averaged over about 0.1 eV, so beside a steep edge they take in its tail.", "The rest of the states lies in shells that aren't named, such as most elements' outer s, or in no orbital, as between the atoms. Most metals' empty p shells aren't projected on, so their neighbours' counts and shares take in part of that weight.", "These states are calculated without spin–orbit coupling, which would split Hf 5d.", "The remaining notes are on the crystal's structure and ground state.", "r²SCAN puts the magnetic metals Cr, Fe and Co too low in energy beside many of their compounds, so one that has been made can seem unstable, most of all where that element is among its competing phases.", "r²SCAN can give a metal moments that are too large, or that the real one lacks, and can choose the wrong order."], "caution": "The crystal's structure or ground state is in some doubt; see the notes after the results.", "values": {"filled_shells": {"Hf 5d": {"electrons_per_atom": 3.1, "centre_eV": -2.15, "lower_mark_eV": -5.7, "upper_mark_eV": -0.4}, "Fe 3d": {"electrons_per_atom": 6.9, "centre_eV": -2.18, "lower_mark_eV": -3.1, "upper_mark_eV": -0.6}, "P 3p": {"electrons_per_atom": 3.7, "centre_eV": -4.19, "lower_mark_eV": -5.9, "upper_mark_eV": -1.9}}, "states_at_the_fermi_level_per_eV_per_atom": 0.63, "mean_states_per_eV_per_atom_in_ranges_from_the_fermi_level": {"−1.5 to 0 eV": 0.84, "−0.3 to 0 eV": 0.7, "0 to 0.3 eV": 0.69, "0 to 1.5 eV": 0.58}, "shares_at_the_fermi_level_percent": {"Hf 5d": 72, "Fe 3d": 16, "P 3p": 2, "the rest": 10}, "states_at_the_fermi_level_per_eV_per_atom_of_its_element": {"Hf 5d": 0.68, "Fe 3d": 0.91, "P 3p": 0.064}}, "structure": {"cell": {"a": 7.294, "c": 3.504}, "sites": [["Hf", "3f", 0.4131, 0, 0], ["Hf", "3g", 0.7492, 0, 0.5], ["Fe", "1a", 0, 0, 0], ["P", "2d", "1/3", "2/3", 0.5]], "relaxed_in": "r²SCAN", "starting_structure": "a calculated one from the Alexandria database"}, "ground_state": {"method": "r²SCAN", "program": "our DFT code", "energy_above_hull_meV_per_atom": 85, "magnetic_order": "antiferromagnetic"}, "notes_on_the_results": {"notes": ["Within 1.5 eV of the Fermi level the density of states, per eV and atom and averaged over about 0.1 eV, is highest (1.03) at −0.85 eV. It stays above half of that from −1.68 to +0.47 eV, which reaches beyond those 1.5 eV. Within 1.5 eV of the Fermi level it is lowest (0.44) at +0.90 eV.", "The remaining notes are on the crystal's structure and ground state.", "In its magnetic order, a distortion shifts atoms by up to 0.04 Å, which is averaged out in the structure that is given."]}, "run_times": {"this_property": ["Our DFT code, r²SCAN single point with density of states (18 atoms, 150 k-points, 1,026-point k-mesh for the density of states, spin-polarised): 7.2 min on 16 vCPUs (Intel Xeon)."]}}